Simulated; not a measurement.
{"formula": "LiNbO2", "space_group": "P6_3/mmc", "property": "electronic permittivity and Born charges", "method": {"name": "HSE06 perturbation theory, with the ions held, on the structure from r²SCAN", "program": "dft", "known_error": "In our tests of HSE06 on 19 crystals without moments, the electronic permittivity was typically 2% from the measured one, and at worst 35% too low."}, "notes": ["The indices and the reflectance, at normal incidence, hold well below the gap and above the vibrations, and the polarisability is by Clausius and Mossotti's relation. A single permittivity is a mean over directions, and the single index and the reflectance follow from the mean electronic permittivity. The principal indices are listed lowest first, and the birefringence is their spread.", "Tensors have x along a and y in the plane of a and b, and a Born tensor is that of the atom at its site's listed position, with a row for each direction of the field.", "The structure's stability wasn't tested in HSE06.", "The remaining notes are on the crystal's structure and ground state.", "The gap in r²SCAN is typically 20 to 30% too narrow, by our tests."], "values": {"electronic_permittivity": 8.16, "refractive_index": 2.86, "principal_refractive_indices": [1.883, 3.236, 3.236], "birefringence": 1.354, "reflectance_below_the_gap": 0.232, "electronic_polarisability_Å3_per_formula_unit": 6.41, "electronic_permittivity_tensor": [[10.5, 0, 0], [0, 10.5, 0], [0, 0, 3.54]], "born_charges_e": [{"site": "Li", "mean": 1.32, "tensor": [[1.13, 0, 0], [0, 1.13, 0], [0, 0, 1.72]]}, {"site": "Nb", "mean": 2.32, "tensor": [[2.71, 0, 0], [0, 2.71, 0], [0, 0, 1.56]]}, {"site": "O", "mean": -1.82, "tensor": [[-1.92, 0, 0], [0, -1.92, 0], [0, 0, -1.64]]}]}, "structure": {"cell": {"a": 2.903, "c": 10.436}, "sites": [["Li", "2a", 0, 0, 0], ["Nb", "2c", "1/3", "2/3", 0.25], ["O", "4f", "1/3", "2/3", 0.6232]], "relaxed_in": "r²SCAN", "starting_structure": "a measured one from the Crystallography Open Database"}, "ground_state": {"method": "r²SCAN", "program": "dft", "energy_above_hull_meV_per_atom": 0, "magnetic_order": "none"}, "run_times": {"this_property": ["HSE06 single point (8 atoms, 72 k-points): 8 s on 16 vCPUs (AMD EPYC).", "HSE06 DFPT permittivity and Born charges with their ground state (8 atoms, 72 k-points, 128-point k-mesh for the field's response in a reduced basis, 32-point k-mesh for the exact exchange in that response): 7.2 min on 16 vCPUs (AMD EPYC).", "Together these used 2.0 vCPU-hours."]}}